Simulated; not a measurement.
{"series": "Ru(dmbd)(CO)2* (dmbd is 2,3-dimethylbutadiene, C6H10), on the clean faces of conductors", "what_changes": "the face", "about": "These values are gathered from the members' own records, and the series may have further members that aren't given here. A pair of members is compared in the methods that have both. The methods disagree on it if two put it in opposite orders, each by more than any stated margin, and it's otherwise too close to tell if one is within that margin. Signs are counted likewise. A percentage is null where the mean size is within the margin. Agreement between methods doesn't show that they're right.", "quantities": [{"quantity": "the energy of Ru(solid) + 8 CH4(g) + 2 H2O(g) → Ru(dmbd)(CO)2* + 13 H2(g), in eV", "methods_and_checks": ["Plane-wave PAW DFT. rev-vdW-DF2 made the structures and vibrations, from starts that learned potentials proposed, and r²SCAN+rVV10, optB88-vdW and RPBE are single points on those structures. optB88-vdW is close kin to rev-vdW-DF2, so their agreement shows little, and RPBE has no dispersion, so it binds large fragments too weakly. A star marks what is adsorbed. Each fragment is alone in its cell on a clean face, where a film that grows is crowded and rough. Energies are electronic, with no zero-point energy unless they say so. Against 9 binding energies of H, O and small molecules on Ru, Rh and Ir, derived from measurements, the mean absolute error was 0.33 eV (29% of the mean size) in rev-vdW-DF2, 0.49 (43%) in r²SCAN+rVV10, 0.33 (29%) in optB88-vdW and 0.29 (25%) in RPBE. In rev-vdW-DF2, all of them were too strong. RPBE's error is mostly that of NH₃ and two alkanes, which it binds too weakly or not at all. In rev-vdW-DF2, 7 differences between them of over 0.2 eV (0.61 on average) were 25% off, and 100% had the right sign. So rev-vdW-DF2 missed our pass mark (0.2 eV and 25%, with differences under 50% off and 85% right in sign). Trends between faces are barely tested. No measured case had a halogen, a precursor or a large ligand, or was on Mo or a compound. In all 26 whole reactions that were checked against tabulated enthalpies (of metal halides, carbonyls and RuO₄), all four methods put the way from the gaseous precursor to the film too far uphill, by a mean 1.6 to 1.9 eV a molecule (47% to 57% of the mean size). Their spread doesn't show this error, and how it's shared among the steps is unknown."], "members": [{"member": "CsCl-type RuSi(110)", "rev-vdW-DF2": 7.35, "r²SCAN+rVV10": 8.31, "optB88-vdW": 7.12, "RPBE": 9.95}, {"member": "Ru(0001)", "rev-vdW-DF2": 6.28, "r²SCAN+rVV10": 6.97, "optB88-vdW": 6.18, "RPBE": 9.25}, {"member": "Ru(10-11)", "rev-vdW-DF2": 5.59, "r²SCAN+rVV10": 6.18, "optB88-vdW": 5.54, "RPBE": 8.76}, {"member": "Ru(10-15)", "note": "It is 0.18 eV higher in rev-vdW-DF2 in the lowest pose found with no bond past the usual limit.", "rev-vdW-DF2": 4.67, "r²SCAN+rVV10": 5.17, "optB88-vdW": 4.55, "RPBE": 8.0}, {"member": "RuAl(100)", "rev-vdW-DF2": 6.96, "r²SCAN+rVV10": 8.13, "optB88-vdW": 6.65, "RPBE": 9.19}, {"member": "RuAl(110)", "rev-vdW-DF2": 6.33, "r²SCAN+rVV10": 7.01, "optB88-vdW": 6.3, "RPBE": 9.31}], "agreement": {"margin": 0.05, "all methods but RPBE": {"on_each_member's_sign": {"agree": 6, "disagree": 0}, "on_each_pair's_order": {"agree": 14, "disagree": 0, "too_close_to_tell": 1}}, "all methods": {"on_each_member's_sign": {"agree": 6, "disagree": 0}, "on_each_pair's_order": {"agree": 12, "disagree": 2, "too_close_to_tell": 1}}, "r²SCAN+rVV10 against rev-vdW-DF2": {"on_each_member's_sign": {"agree": 6, "disagree": 0}, "on_each_pair's_order": {"agree": 14, "disagree": 0, "too_close_to_tell": 1}, "mean_difference": 0.765, "mean_absolute_difference_as_percent_of_the_mean_size": 12.3, "mean_absolute_difference_in_changes_between_members_as_percent_of_their_mean_size": 25.5}, "optB88-vdW against rev-vdW-DF2": {"on_each_member's_sign": {"agree": 6, "disagree": 0}, "on_each_pair's_order": {"agree": 14, "disagree": 0, "too_close_to_tell": 1}, "mean_difference": -0.14, "mean_absolute_difference_as_percent_of_the_mean_size": 2.3, "mean_absolute_difference_in_changes_between_members_as_percent_of_their_mean_size": 11.2}, "RPBE against rev-vdW-DF2": {"on_each_member's_sign": {"agree": 6, "disagree": 0}, "on_each_pair's_order": {"agree": 12, "disagree": 2, "too_close_to_tell": 1}, "mean_difference": 2.88, "mean_absolute_difference_as_percent_of_the_mean_size": 46.5, "mean_absolute_difference_in_changes_between_members_as_percent_of_their_mean_size": 41.1}}}]}